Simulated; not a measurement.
{"formula": "LaPI", "space_group": "C2/m", "property": "orbital make-up of the electronic states", "method": {"name": "r²SCAN+rVV10, with Löwdin's projections of the states", "program": "our DFT code", "known_error": "In our tests on 61 crystals, our DFT code and VASP agreed within 0.05 eV on a centre and 1 point on a share nine times in ten, but another choice of orbitals often changes a share by 10 to 60% of itself, and typically moves a centre by 0.1 eV, or by 0.3 for an early metal's d and 0.7 for a metal's p."}, "notes": ["Our DFT code projects the states on free atoms' orbitals, made orthogonal by Löwdin's method, and our own script averages over energy, so counts and shares are approximate.", "A shell's centre is the mean energy of the middle 80% of its filled states, over all its element's atoms, and its marks are the means around their 10% and 90% points. Its count includes its share of the bonds, so a formally empty shell has one too.", "Energies are from the valence-band top, and states are counted down to −12 eV, or −17 for La 5d, P 3p and I 5p. A shell may have gaps between its marks, so its centre is a mean and needn't be a level. Weight in a distant band can pull a mark far out, and the centre too.", "The shares of the highest filled and the lowest empty state are means over any states that are degenerate with them. Those within 0.3 eV can differ, since a flatter band nearby can outweigh that state.", "The rest of the states lies in shells that aren't named, such as most elements' outer s, or in no orbital, as between the atoms. Most metals' empty p shells aren't projected on, so their neighbours' counts and shares take in part of that weight.", "The d shell of La is wide enough to take in part of the neighbours' states, so its weight in the filled states can be too high.", "The f shell of La is empty in the free atom, so its count is mixed in from other states, and its weight in the filled states depends much on the projection.", "r²SCAN puts the empty f levels of La too low, so their share of the lowest empty states can be too high.", "These states are calculated without spin–orbit coupling, which would split I 5p.", "The remaining notes are on the crystal's structure and ground state.", "The gap in r²SCAN+rVV10 is typically 20 to 30% too narrow, by our tests."], "structure": {"cell": {"a": 7.808, "b": 4.956, "c": 11.431, "beta": 107.02}, "sites": [["La", "4i", 0.1678, 0, 0.3299], ["P", "4i", 0.4409, 0, 0.5761], ["I", "4i", 0.2574, 0, 0.8507]], "relaxed_in": "r²SCAN+rVV10", "starting_structure": "a calculated one from the Alexandria database"}, "values": {"filled_shells": {"La 5d": {"electrons_per_atom": 1.8, "centre_eV": null, "lower_mark_eV": null, "upper_mark_eV": -0.7}, "La 4f": {"electrons_per_atom": 0.2, "centre_eV": -1.56, "lower_mark_eV": -4.2, "upper_mark_eV": -0.3}, "P 3p": {"electrons_per_atom": 3.7, "centre_eV": -2.4, "lower_mark_eV": null, "upper_mark_eV": -0.5}, "I 5p": {"electrons_per_atom": 5.3, "centre_eV": -2.97, "lower_mark_eV": -3.8, "upper_mark_eV": -2.1}}, "shares_within_0.3_eV_of_the_valence_band_top_percent": {"P 3p": 66, "La 5d": 18, "La 4f": 7, "I 5p": 3, "the rest": 5}, "shares_within_0.3_eV_of_the_conduction_band_bottom_percent": {"La 5d": 67, "La 4f": 9, "P 3p": 9, "I 5p": 5, "the rest": 9}, "shares_of_the_highest_filled_state_percent": {"P 3p": 67, "La 5d": 21, "La 4f": 6, "I 5p": 2, "the rest": 3}, "shares_of_the_lowest_empty_state_percent": {"La 5d": 66, "P 3p": 16, "I 5p": 4, "La 4f": 4, "the rest": 9}}, "ground_state": {"method": "r²SCAN+rVV10", "program": "our DFT code", "energy_above_hull_meV_per_atom": 70, "magnetic_order": "none"}, "notes_on_the_results": {"notes": ["Part of La 5d lies far down, among the s bands, which pull its lower mark down to −9.6 eV, and can pull its centre too, which comes out at −3.13 eV, so neither is given as a value.", "Part of P 3p lies far down, among the s bands, which pull its lower mark down to −5.4 eV, so that isn't given as a value."]}, "run_times": {"this_property": ["Our DFT code, r²SCAN+rVV10 single point with density of states (6 atoms, 6×6×6 k-mesh, 14×14×14 k-mesh for the density of states): 56 s on 16 vCPUs (Intel Xeon)."]}}